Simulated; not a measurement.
{"formula": "AcCuZr2N4", "space_group": "Cmcm", "property": "refractive index and optical absorption", "method": {"name": "r²SCAN by independent particles, moved to HSE06's gap, without excitons, local fields, phonons or spin–orbit coupling", "program": "dft", "known_error": "In our tests on 54 crystals with direct gaps over 1.2 eV, it missed the refractive index measured below the gap by 3% on average, while Abbe numbers were about a quarter too high, and absorption near the edge was often only half the measured."}, "notes": ["The onsets share the error of HSE06's gap. In our tests on nine compounds of Cu with an early transition metal, HSE06 was usually too wide, by 0.3 eV on average, and in two such oxides of Ag it was within 0.25.", "Coordinates of k are in the reciprocal axes of the conventional cell."], "caution": "Some of these results are doubtful; see the notes after them.", "structure": {"cell": {"a": 3.372, "b": 11.199, "c": 11.316}, "sites": [["Cu", "4c", 0, 0.1645, 0.25], ["Ac", "4c", 0, 0.8987, 0.25], ["Zr", "8f", 0, 0.3646, 0.5558], ["N", "4a", 0, 0, 0], ["N", "4c", 0, 0.5647, 0.25], ["N", "8f", 0, 0.2624, 0.1045]], "relaxed_in": "r²SCAN", "starting_structure": "a calculated one from the Alexandria database"}, "values": {"refractive_index_at_long_wavelengths": 3.21, "electronic_permittivity": 10.3, "refractive_index_at_589_nm": 3.14, "refractive_index_at_589_nm_by_polarisation": {"along a": 3.21, "along b": 2.96, "along c": 3.24}, "birefringence_at_long_wavelengths": 0.093, "birefringence_at_589_nm": 0.279, "abbe_number": null, "onset_of_direct_absorption_at_1_per_μm_eV": 0.91, "onset_above_band_gap_eV": 0.08, "onset_of_direct_absorption_at_10_per_μm_eV": 1.62, "direct_absorption_at_589_nm_per_μm": 7.4, "efficiency_of_an_ideal_solar_cell_0.5_μm_thick_by_direct_absorption_percent": 25.0}, "ground_state": {"method": "r²SCAN", "program": "dft", "energy_above_hull_meV_per_atom": 2, "magnetic_order": "none"}, "notes_on_the_results": {"notes": ["Every transition is moved up by 0.51 eV, which makes the least direct gap 0.88 eV, as in HSE06. The band gap in HSE06 is 0.83 eV, and without phonons nothing is absorbed between the two.", "The transition across r²SCAN's least direct gap, at a point near k = (0, 0.75, 0), is weak: its Kane energy 2|p|²/m is 0.10 eV, as a mean over polarisations (0.00 along a, 0.00 along b and 0.30 along c). The first transition at that point whose mean Kane energy is 1 eV or more lies 1.89 eV higher.", "Some polarisation reaches 1 per μm at 0.88 eV, and at 1.11 eV all of them do, a spread of 0.24 eV. By axis, it is first reached at 1.11 eV along a, 1.00 eV along b and 0.88 eV along c.", "Up to 8 eV, the mean ε₂, smoothed by 0.1 eV, has peaks of 4.2 at 1.7 eV and 12 at 3.9 eV.", "Light of 589 nm lies above the direct gap, so the index there is the real part of a complex one, which we haven't tested and which can change fast with the wavelength. The mean index rises by 0.4081 from 656 to 486 nm, for an Abbe number of 5.2, which doesn't count, since the crystal absorbs at or near those wavelengths.", "Sunlight (AM1.5G) offers 52.7 mA/cm² above the band gap of 0.83 eV, of which a film 500 nm thick on a mirror, with no reflection at its front, absorbs 49.5. With only the radiative loss of a perfect absorber with that gap, a film's efficiency would be 25.0%. That is as uncertain as the absorption near the edge.", "The shift exceeds the gap that it corrects, so the strength of the absorption near the edge is uncertain.", "The remaining notes are on the crystal's structure and ground state.", "In r²SCAN, a gap as narrow as this crystal's is often half the real one, or less."]}, "run_times": {"this_property": ["HSE06 single point with band energies (16 atoms, 96 k-points, bands at 2 k-points): 52 s on 32 vCPUs (Intel Xeon).", "HSE06 single point (16 atoms, 96 k-points): 44 s on 16 vCPUs (Intel Xeon).", "r²SCAN single point with independent-particle optics, 2 runs (16 atoms, 192 k-points): 67 s (1 k-point for the optics, 63 empty bands) and 27 min (91 empty bands, k·p interpolation between the k-points) on 4 vCPUs (Intel Xeon).", "Together these used 2.6 vCPU-hours."]}}